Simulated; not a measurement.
{"formula": "Y11Co4Al9", "space_group": "Cmmm", "property": "Bader charges", "method": {"name": "r²SCAN, with Bader's analysis of the density", "program": "our DFT code", "known_error": "In our tests on over 100 crystals, our DFT code's and VASP's mean charges of an element differed by 0.01 e in the median, and by about 0.3 e at most, in perchlorates, where our DFT code's match a calculation with all the electrons."}, "notes": ["Sites are numbered by element in the order of the structure's list, and are given only where an element's atoms differ by 0.05 e or more.", "A Bader charge is not an oxidation state: in a salt it's usually smaller, and in an alloy it also counts how the atoms share the space.", "Our own script averages the atoms' charges, and gives any maximum of the density on a bond between two like atoms of a non-metal or metalloid to those atoms.", "Electrons between the atoms, as in an electride, count as an atom's unless the density has a maximum there.", "The remaining notes are on the crystal's structure and ground state.", "r²SCAN puts the magnetic metals Cr, Fe and Co too low in energy beside many of their compounds, so one that has been made can seem unstable, most of all where that element is among its competing phases.", "r²SCAN can give a metal moments that are too large, or that the real one lacks, and can choose the wrong order."], "caution": "The crystal's structure or ground state is in some doubt; see the notes after the results.", "structure": {"cell": {"a": 13.981, "b": 20.946, "c": 3.55}, "sites": [["Y", "2a", 0, 0, 0], ["Y", "4g", 0.3101, 0, 0], ["Y", "4i", 0, 0.165, 0], ["Y", "4i", 0, 0.3756, 0], ["Y", "8p", 0.2419, 0.1712, 0], ["Co", "8q", 0.1568, 0.3983, 0.5], ["Al", "2c", 0.5, 0, 0.5], ["Al", "8q", 0.0995, 0.2701, 0.5], ["Al", "8q", 0.1531, 0.068, 0.5]], "relaxed_in": "r²SCAN", "starting_structure": "a calculated one from the Alexandria database"}, "values": {"mean_charges_e": {"Y": 1.4, "Co": -1.57, "Al": -1.02}, "charges_of_unlike_sites_e": {"Y1": 1.35, "Y2": 1.48, "Y3": 1.35, "Y4": 1.5, "Y5": 1.36, "Al1": -0.84, "Al2": -1.07, "Al3": -1.0}, "mean_basin_volumes_Å3": {"Y": 17.0, "Co": 22.0, "Al": 27.2}}, "ground_state": {"method": "r²SCAN", "program": "our DFT code", "energy_above_hull_meV_per_atom": 23, "magnetic_order": "antiferromagnetic", "kind_of_order_is_decided_in_this_method": false}, "notes_on_the_results": {"notes": ["The remaining notes are on the crystal's structure and ground state.", "The magnetic order is undecided, since the lowest states are too close to rank with confidence."]}, "run_times": {"this_property": ["Our DFT code, r²SCAN single point with Bader charges (24 atoms, 168 k-points, spin-polarised): 4.2 min on 16 vCPUs (Intel Xeon)."]}}